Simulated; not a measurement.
{"formula": "MgPtO2", "space_group": "Cmmm", "property": "orbital make-up of the electronic states", "method": {"name": "r²SCAN, with Löwdin's projections of the states", "program": "our DFT code", "known_error": "In our tests on 61 crystals, our DFT code and VASP agreed within 0.05 eV on a centre and 1 point on a share nine times in ten, but another choice of orbitals often changes a share by 10 to 60% of itself, and typically moves a centre by 0.1 eV, or by 0.3 for an early metal's d and 0.7 for a metal's p."}, "notes": ["Our DFT code projects the states on free atoms' orbitals, made orthogonal by Löwdin's method, and our own script averages over energy, so counts and shares are approximate.", "A shell's centre is the mean energy of the middle 80% of its filled states, over all its element's atoms, and its marks are the means around their 10% and 90% points. Its count includes its share of the bonds, so a formally empty shell has one too.", "What a shell has below the lowest energy that is counted, as in the 2s bands of N, O and F, is left out, so its count can be short.", "Energies are from the Fermi level, and states are counted down to −12 eV. A shell may have gaps between its marks, so its centre is a mean and needn't be a level. Weight in a distant band can pull a mark far out, and the centre too.", "Densities of states are of both spins, and are converged to about 5%, except beside narrow peaks and in dips. Those at the Fermi level are averaged over about 0.1 eV, so beside a steep edge they take in its tail.", "The rest of the states lies in shells that aren't named, such as most elements' outer s, or in no orbital, as between the atoms. Most metals' empty p shells aren't projected on, so their neighbours' counts and shares take in part of that weight.", "These states are calculated without spin–orbit coupling, which would split Pt 5d.", "The remaining notes are on the crystal's structure and ground state.", "Without a U, r²SCAN can turn an insulating oxide or halide with moments into a metal.", "r²SCAN can give a metal moments that are too large, or that the real one lacks, and can choose the wrong order."], "caution": "The crystal's structure or ground state is in some doubt; see the notes after the results.", "values": {"filled_shells": {"Pt 5d": {"electrons_per_atom": 8.3, "centre_eV": -2.82, "lower_mark_eV": -6.2, "upper_mark_eV": -0.5}, "O 2p": {"electrons_per_atom": 5.2, "centre_eV": -3.79, "lower_mark_eV": -6.6, "upper_mark_eV": -1.0}}, "states_at_the_fermi_level_per_eV_per_atom": 0.38, "mean_states_per_eV_per_atom_in_ranges_from_the_fermi_level": {"−1.5 to 0 eV": 0.77, "−0.3 to 0 eV": 0.53, "0 to 0.3 eV": 0.21, "0 to 1.5 eV": 0.1}, "shares_at_the_fermi_level_percent": {"Pt 5d": 62, "O 2p": 33, "the rest": 5}, "states_at_the_fermi_level_per_eV_per_atom_of_its_element": {"Pt 5d": 0.93, "O 2p": 0.25}}, "structure": {"cell": {"a": 5.37, "b": 11.273, "c": 2.966}, "sites": [["Mg", "4e", 0.25, 0.25, 0], ["Pt", "2c", 0.5, 0, 0.5], ["Pt", "2d", 0, 0, 0.5], ["O", "4i", 0, 0.1176, 0], ["O", "4j", 0, 0.3186, 0.5]], "relaxed_in": "r²SCAN", "starting_structure": "a calculated one from the Alexandria database"}, "ground_state": {"method": "r²SCAN", "program": "our DFT code", "energy_above_hull_meV_per_atom": 89, "magnetic_order": "ferromagnetic", "kind_of_order_is_decided_in_this_method": false}, "notes_on_the_results": {"notes": ["Within 1.5 eV of the Fermi level the density of states, per eV and atom and averaged over about 0.1 eV, is highest (1.06) at −0.60 eV. It stays above half of that from −1.38 to −0.12 eV. Within 1.5 eV of the Fermi level it is lowest (0.066) at +1.25 eV.", "The remaining notes are on the crystal's structure and ground state.", "The moments vanish in a run with spin–orbit coupling, so the magnetic order that is given may exist only without it."]}, "run_times": {"this_property": ["Our DFT code, r²SCAN single point with density of states (8 atoms, 768 k-points, 4,312-point k-mesh for the density of states, spin-polarised): 45 s on 16 vCPUs (AMD EPYC)."]}}